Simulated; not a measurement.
{"material": "amorphous SiO₂/largely crystalline HfO₂ with an oxide layer of 50% In and 50% Na", "family": "dipole layers between amorphous silica and largely crystalline hafnia", "design": {"dopant": "Na", "codopant": "In", "share": 50}, "added_cations_1e14_per_cm2": {"In": 3.63, "Na": 3.63}, "method": "Learned potentials made this structure. NEP89 quenched the two films, and PET-MAD relaxed them, and then, with every mass set to 25 u, melted the middle of the stack at 5000 K, held it at 3200 K for 4.5 ps, cooled it to 1400 K in 9 ps and then to 100 K, and relaxed it. r²SCAN at 500 eV (PAW, Γ point, dipole correction) then relaxed it for up to 12 steps, towards 0.12 eV/Å. Atoms tagged 0 stayed where the potentials put them, and those tagged 2 moved as one body. The undoped stacks' and crystalline oxides' values were calculated beforehand in the DFT code, with the same PAW files. A threshold shift is the vacuum step of a blank, which is the same stack with a layer of HfO₂, less this stack's.", "check_against_measurements": "This method missed its check: for six elements, differences between mean shifts were 0.32 V off, where 0.25 was allowed and predicting no change gives 0.44. That supports a large change's direction, and not its size. The other quantities are unchecked. No measured shift was compared for In. No measured shift was compared for Na.", "limits": "There is no silicon channel, gate metal or fixed charge, and the layer was put at the interface by hand. The potentials have no explicit long-range electrostatics. PET-MAD's energies favour large dipoles more than r²SCAN's do, so it probably exaggerates differences between layers. The slab's free faces can set its gap. The melt's height is fixed by an assumed volume for each oxide, which the added thickness mostly repeats.", "note": "This is one small glass. Its step scatters from glass to glass by 0.6 to 1.2 V, depending on the layer, so only the mean of many is a prediction. A state's shares are as the DFT code divides it among the atoms, and another division would give other shares.", "zero_of_the_shifts": "The blank only adds HfO₂ to HfO₂, which should shift nothing, yet its vacuum step lies 0.26 ± 0.05 V from that of the stack with no layer, for an unknown cause. So the zero of these shifts is unsure by about that much, and those from the blank were mostly more negative than the measured ones.", "threshold_shift_of_all_cells_V": {"mean": -0.918, "standard_error": 0.085, "cells": 128, "mean_from_the_stack_with_no_layer": -0.653}, "r2SCAN": {"vacuum_step_hafnia_less_silica_eV": 0.377, "slab_gap_eV": 3.225, "highest_filled_state_shares": {"O": 0.96, "Si": 0.0, "Hf": 0.04, "Na": 0.0, "In": 0.0}, "lowest_empty_state_shares": {"O": 0.53, "Si": 0.04, "Hf": 0.06, "Na": 0.03, "In": 0.34}, "threshold_shift_V": -2.321, "largest_force_left_eV_per_angstrom": 0.449, "dopants": {"In": {"effective_coordination_number": 5.06, "oxygen_bond_angstrom": 2.139, "share_of_its_oxygens_on_Si": 0.33, "share_of_its_oxygens_on_Hf": 0.72}, "Na": {"effective_coordination_number": 4.97, "oxygen_bond_angstrom": 2.453, "share_of_its_oxygens_on_Si": 0.73, "share_of_its_oxygens_on_Hf": 0.36}}, "Si_O_Si_bridges": 43, "oxygens_on_one_Si": 10, "O_O_bonds": 0}, "structure_from_the_learned_potentials": {"cell_angstrom": [10.5, 10.5, 29.0], "elements": "O O O O O Si Si O Si Si Si Si O O O O O O Si O O O Si O Si Si O Si Si O O O O O O Si O O O O Si O O O O Si Si Si O O O Si Si Si O O O O O O O Si O O O Si O O Si Si O O Hf Hf O Hf Hf O Hf O O O O O Hf O O O O Hf O O Hf Hf Hf Hf Hf O Hf O O Hf Hf O O O O O O O O Hf O O Hf O Hf O O O O O Hf O O Hf O O O O O Hf O O O O Hf O Hf O O O Hf O O Na Na In O O O O In O Na O Na O In In", "tags": "1110001010101101001111000100110001011100111010110101001111011100011100002121211222111211111221211111222121112222222222212111111221222111211212221111111111111111", "positions_angstrom": [[10.381, 10.206, 13.449], [1.656, 7.652, 10.463], [9.441, 4.103, 16.001], [3.056, 2.138, 5.62], [9.836, 2.84, 7.912], [6.588, 8.017, 8.869], [10.172, 5.327, 15.244], [6.633, 6.939, 7.665], [2.967, 8.24, 9.736], [5.746, 5.693, 7.177], [3.917, 5.753, 13.245], [9.728, 3.36, 6.358], [7.743, 10.248, 12.926], [0.496, 7.712, 17.827], [7.892, 8.933, 8.714], [5.291, 8.145, 15.264], [4.562, 0.267, 6.787], [6.863, 2.815, 7.852], [6.356, 6.876, 11.795], [1.049, 2.906, 12.322], [5.984, 2.511, 12.76], [6.505, 7.201, 10.229], [1.737, 2.535, 6.453], [1.404, 1.349, 7.529], [3.181, 6.99, 7.032], [0.339, 6.943, 9.83], [0.522, 5.616, 8.862], [4.098, 9.515, 7.654], [9.205, 0.016, 12.374], [3.977, 9.612, 13.464], [2.936, 9.624, 8.805], [5.341, 8.984, 8.543], [10.031, 4.957, 6.483], [9.197, 1.609, 11.915], [1.696, 6.51, 6.631], [10.286, 2.68, 11.393], [3.972, 8.532, 10.955], [2.829, 4.777, 12.539], [3.284, 7.019, 8.667], [5.412, 4.876, 8.538], [3.804, 8.397, 14.618], [0.352, 1.988, 10.009], [7.694, 6.101, 12.269], [1.871, 3.975, 7.222], [3.542, 2.413, 11.526], [6.883, 3.196, 6.258], [9.214, 5.487, 12.107], [2.616, 3.152, 12.656], [3.531, 8.483, 6.531], [9.387, 4.056, 11.298], [0.426, 2.668, 5.498], [4.765, 9.399, 12.059], [5.512, 3.273, 8.653], [0.095, 1.511, 8.485], [10.26, 8.189, 8.932], [1.286, 5.345, 15.259], [9.954, 6.563, 11.122], [9.794, 5.374, 13.593], [6.562, 4.777, 6.128], [5.194, 0.329, 11.426], [5.113, 5.935, 12.149], [9.298, 9.444, 9.278], [9.449, 0.382, 8.387], [4.343, 6.039, 6.452], [8.344, 2.953, 5.65], [5.097, 1.978, 11.549], [5.712, 2.61, 10.121], [4.447, 5.16, 14.634], [0.892, 5.282, 7.323], [4.426, 1.811, 6.41], [4.299, 2.592, 7.834], [5.72, 2.302, 5.562], [7.396, 1.69, 23.072], [0.447, 0.518, 19.139], [2.143, 0.547, 23.492], [0.382, 6.325, 19.468], [3.895, 1.697, 23.072], [5.613, 7.1, 19.618], [9.015, 8.08, 17.231], [2.14, 5.8, 23.5], [0.392, 2.95, 21.493], [9.143, 8.24, 23.441], [5.622, 9.912, 19.91], [9.063, 7.279, 19.277], [3.862, 0.506, 19.482], [5.647, 0.546, 23.495], [7.334, 4.826, 17.886], [5.666, 4.603, 19.852], [3.889, 4.43, 17.912], [7.288, 0.614, 19.342], [7.722, 2.317, 18.342], [0.39, 5.476, 21.685], [3.89, 6.95, 23.07], [2.382, 8.444, 17.828], [9.143, 9.608, 21.963], [5.819, 3.451, 18.09], [7.365, 6.157, 19.433], [2.045, 9.729, 19.635], [9.136, 3.786, 17.957], [2.412, 2.546, 16.765], [9.14, 5.798, 23.503], [0.392, 1.693, 23.073], [5.644, 9.611, 21.967], [8.619, 9.183, 15.583], [5.642, 5.802, 23.499], [7.204, 7.248, 17.507], [6.024, 8.362, 12.466], [3.906, 9.944, 17.805], [7.395, 0.225, 21.675], [5.642, 2.989, 23.447], [9.143, 2.985, 23.455], [2.142, 9.614, 21.963], [2.139, 8.242, 23.436], [0.392, 8.202, 21.483], [7.393, 6.947, 23.072], [0.392, 0.228, 21.677], [9.142, 4.357, 21.98], [7.402, 2.948, 21.494], [5.639, 8.243, 23.442], [3.957, 7.206, 17.657], [3.893, 8.202, 21.483], [2.231, 1.709, 19.504], [1.856, 3.374, 18.436], [0.475, 4.898, 18.062], [2.254, 7.116, 19.475], [6.635, 2.162, 14.673], [2.228, 4.686, 19.947], [7.397, 8.197, 21.485], [3.892, 5.475, 21.687], [2.624, 8.74, 15.665], [3.896, 0.228, 21.679], [5.642, 4.363, 21.977], [2.144, 2.988, 23.447], [5.85, 3.269, 16.106], [9.106, 4.774, 19.839], [0.004, 2.355, 18.465], [0.391, 6.949, 23.069], [7.376, 9.828, 17.904], [3.934, 5.938, 19.359], [9.141, 0.542, 23.493], [9.168, 10.446, 19.848], [7.394, 5.474, 21.686], [2.14, 4.361, 21.976], [3.894, 2.95, 21.49], [5.756, 0.536, 15.123], [0.913, 7.742, 14.272], [3.468, 0.839, 15.579], [2.948, 4.108, 15.588], [0.284, 10.315, 17.254], [8.478, 1.746, 15.05], [9.372, 9.792, 10.854], [9.54, 6.712, 15.834], [9.86, 0.357, 15.429], [5.326, 1.744, 18.985], [6.081, 5.93, 15.991], [2.988, 2.608, 14.095], [7.821, 1.709, 9.842], [3.253, 7.201, 13.616], [6.851, 9.392, 14.57], [5.633, 8.577, 17.998]]}, "structure_after_r2SCAN": {"cell_angstrom": [10.5, 10.5, 29.0], "elements": "O O O O O Si Si O Si Si Si Si O O O O O O Si O O O Si O Si Si O Si Si O O O O O O Si O O O O Si O O O O Si Si Si O O O Si Si Si O O O O O O O Si O O O Si O O Si Si O O Hf Hf O Hf Hf O Hf O O O O O Hf O O O O Hf O O Hf Hf Hf Hf Hf O Hf O O Hf Hf O O O O O O O O Hf O O Hf O Hf O O O O O Hf O O Hf O O O O O Hf O O O O Hf O Hf O O O Hf O O Na Na In O O O O In O Na O Na O In In", "tags": "1110001010101101001111000100110001011100111010110101001111011100011100002121211222111211111221211111222121112222222222212111111221222111211212221111111111111111", "positions_angstrom": [[10.386, 10.133, 13.348], [1.652, 7.668, 10.451], [9.227, 3.678, 15.32], [3.056, 2.138, 5.62], [9.836, 2.84, 7.912], [6.588, 8.017, 8.869], [10.129, 4.968, 14.927], [6.633, 6.939, 7.665], [2.985, 8.235, 9.74], [5.746, 5.693, 7.177], [3.961, 5.584, 13.068], [9.728, 3.36, 6.358], [7.724, 10.472, 13.156], [0.234, 7.018, 17.422], [7.892, 8.933, 8.714], [5.106, 8.009, 15.183], [4.562, 0.267, 6.787], [6.863, 2.815, 7.852], [6.407, 6.824, 11.762], [1.118, 2.842, 12.278], [6.088, 2.417, 12.594], [6.565, 7.18, 10.206], [1.737, 2.535, 6.453], [1.404, 1.349, 7.529], [3.181, 6.99, 7.032], [0.344, 6.993, 9.769], [0.522, 5.616, 8.862], [4.098, 9.515, 7.654], [9.144, 0.046, 12.408], [3.873, 9.449, 13.346], [2.936, 9.624, 8.805], [5.341, 8.984, 8.543], [10.031, 4.957, 6.483], [9.228, 1.647, 11.966], [1.696, 6.51, 6.631], [10.341, 2.653, 11.381], [4.061, 8.44, 10.899], [2.926, 4.636, 12.252], [3.284, 7.019, 8.667], [5.412, 4.876, 8.538], [3.654, 8.172, 14.424], [0.37, 1.934, 10.005], [7.737, 6.002, 12.205], [1.871, 3.975, 7.222], [3.573, 2.248, 11.282], [6.883, 3.196, 6.258], [9.236, 5.431, 11.905], [2.726, 3.03, 12.443], [3.531, 8.483, 6.531], [9.416, 3.995, 11.086], [0.426, 2.668, 5.498], [4.819, 9.298, 12.047], [5.512, 3.273, 8.653], [0.095, 1.511, 8.485], [10.279, 8.271, 8.928], [1.224, 5.032, 15.112], [9.864, 6.593, 10.968], [10.021, 5.282, 13.261], [6.562, 4.777, 6.128], [5.244, 0.212, 11.383], [5.202, 5.824, 12.034], [9.26, 9.483, 9.3], [9.449, 0.382, 8.387], [4.343, 6.039, 6.452], [8.344, 2.953, 5.65], [5.142, 1.854, 11.452], [5.768, 2.56, 10.067], [4.45, 4.996, 14.458], [0.892, 5.282, 7.323], [4.426, 1.811, 6.41], [4.299, 2.592, 7.834], [5.72, 2.302, 5.562], [7.142, 0.973, 22.564], [0.238, -0.035, 18.901], [1.889, -0.17, 22.983], [0.121, 5.591, 19.015], [3.641, 0.98, 22.563], [5.34, 6.44, 19.073], [8.825, 7.521, 16.921], [1.886, 5.084, 22.991], [0.139, 2.233, 20.984], [8.889, 7.523, 22.932], [5.4, 9.268, 19.405], [8.83, 6.615, 18.912], [3.637, -0.104, 19.044], [5.394, -0.17, 22.986], [7.173, 4.24, 17.403], [5.418, 3.952, 19.352], [3.63, 3.785, 17.413], [7.003, -0.05, 18.796], [7.417, 1.764, 18.062], [0.136, 4.759, 21.176], [3.637, 6.234, 22.561], [2.03, 7.924, 17.46], [8.89, 8.891, 21.454], [5.634, 2.854, 17.645], [7.137, 5.497, 18.992], [1.824, 9.115, 19.294], [8.87, 3.068, 17.281], [1.946, 2.106, 16.108], [8.887, 5.082, 22.994], [0.138, 0.976, 22.564], [5.39, 8.894, 21.458], [8.825, 8.777, 15.33], [5.389, 5.086, 22.99], [7.014, 6.695, 17.093], [6.102, 8.295, 12.466], [3.623, 9.332, 17.41], [7.142, -0.492, 21.166], [5.388, 2.272, 22.938], [8.89, 2.268, 22.946], [1.888, 8.897, 21.454], [1.886, 7.525, 22.927], [0.138, 7.485, 20.974], [7.14, 6.23, 22.563], [0.138, -0.488, 21.168], [8.889, 3.64, 21.471], [7.148, 2.231, 20.985], [5.385, 7.526, 22.933], [3.555, 6.592, 17.199], [3.64, 7.486, 20.975], [2.014, 1.121, 18.99], [1.524, 2.727, 17.883], [0.142, 4.227, 17.522], [1.958, 6.482, 19.081], [6.839, 1.769, 14.409], [1.934, 4.022, 19.417], [7.144, 7.48, 20.976], [3.638, 4.758, 21.178], [2.342, 8.394, 15.326], [3.642, -0.488, 21.17], [5.389, 3.646, 21.468], [1.891, 2.271, 22.938], [5.866, 2.903, 15.652], [8.872, 4.04, 19.326], [-0.28, 1.654, 17.932], [0.137, 6.232, 22.56], [6.952, 9.314, 17.183], [3.632, 5.343, 18.874], [8.888, -0.175, 22.984], [8.874, 9.705, 19.247], [7.141, 4.758, 21.177], [1.886, 3.644, 21.467], [3.641, 2.233, 20.981], [5.653, 0.352, 14.832], [0.65, 7.575, 13.963], [3.397, 0.586, 15.15], [2.946, 3.864, 15.371], [0.511, 9.651, 17.052], [8.451, 1.295, 15.622], [9.211, 9.811, 10.884], [9.261, 6.221, 15.485], [10.038, 0.025, 15.418], [5.043, 1.087, 18.351], [6.563, 5.189, 15.406], [3.249, 2.475, 13.82], [8.002, 2.24, 9.881], [3.248, 7.01, 13.338], [6.865, 9.234, 14.88], [5.282, 7.88, 17.42]]}, "run_times": ["melt and quench of 2 cells with the learned potential PET-MAD, 64 runs (160 atoms): 1,886 to 6,805 s each on 4 vCPUs (AMD EPYC, Intel Xeon).", "r²SCAN relaxation, 128 runs (160 atoms): 115 to 591 s each on 16 vCPUs (AMD EPYC, Intel Xeon).", "HSE06 single point, 4 runs (160 atoms): 429 to 851 s each on 16 vCPUs (AMD EPYC, Intel Xeon)."]}